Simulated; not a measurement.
{"formula": "CoIrGa2", "space_group": "P4/mmm", "property": "altermagnetism and spin splitting", "method": {"name": "r²SCAN", "program": "dft", "known_error": "Its classing of a given order agreed with a second analysis for all 137 antiferromagnets in our tests, so it is as sure as the calculated order and structure."}, "notes": ["The values leave out spin–orbit coupling.", "The remaining notes are on the crystal's structure and ground state.", "r²SCAN puts the magnetic metals Cr, Fe and Co too low in energy beside many of their compounds, so one that has been made can seem unstable, most of all where that element is among its competing phases.", "r²SCAN can give a metal moments that are too large, or that the real one lacks, and can choose the wrong order."], "caution": "The crystal's structure or ground state is in some doubt; see the notes after the results.", "values": {"is_altermagnet": false, "largest_spin_moment_within_a_sphere_μB": 1.26}, "structure": {"cell": {"a": 4.226, "c": 2.927}, "sites": [["Co", "1a", 0, 0, 0], ["Ir", "1c", 0.5, 0.5, 0], ["Ga", "2e", 0, 0.5, 0.5]], "relaxed_in": "r²SCAN", "starting_structure": "a calculated one from the Alexandria database"}, "ground_state": {"method": "r²SCAN", "program": "dft", "energy_above_hull_meV_per_atom": 78, "magnetic_order": "antiferromagnetic"}, "notes_on_the_results": {"notes": ["In the calculated order, spins are opposed in all of the Co–Co pairs at 2.93 Å and in all at 4.23 Å. The real crystal's pattern can be another.", "It isn't an altermagnet, since a translation takes one spin's atoms to the other's, which makes the two spins' bands the same at every k-point. None of the orders that were searched is one.", "The remaining notes are on the crystal's structure and ground state.", "Another structure of this formula, one from the Materials Project in space group Fm-3m, lies 45 meV per atom below the crystal."]}}